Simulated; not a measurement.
{"formula": "InNbO4", "space_group": "P2/c", "property": "point defect", "of": {"defect": "Sn on In's site"}, "method": {"name": "HSE06 supercell at one k-point, with the atoms relaxed from where r²SCAN left them after a search in PBEsol, and corrected for its size, with r²SCAN's changes of energy in a larger supercell of 240 atoms", "program": "VASP 6.6.1, with our DFT code for the band gap and the permittivities, and pydefect 0.10.1 for the correction", "known_error": "Twenty donors' levels were 0.13 eV from measured ones on average, but the eight deeper than 0.1 eV were 0.3 off and the worst 1.2; those tests had no larger supercell and no relaxation in the hybrid."}, "notes": ["Charges from +1 to −1 were calculated, in a supercell of 96 atoms whose images lie 11.3 Å apart. There, at one mean-value k-point, away from Γ, VASP relaxed 15 defect structures with PBEsol, and then, with r²SCAN, the best at each charge that the defect held. A relaxation stops, often at its first step in the second functional, once it is predicted to gain under 4 meV more in the first or 8 meV in the second, and that gain is counted. One that runs out of steps may have up to 50 meV left. The size correction (after Kumagai and Oba) uses a static permittivity of 16 to 26 by axis.", "Only the nearest neighbours are listed, so longer bonds may be left out.", "In such a compound of Nb, HSE06's gap may be too wide as well as too narrow, and the levels' depths err with it.", "The remaining notes are on the crystal's structure and ground state.", "In a wide-gap oxide of Ti, V, Nb, Ta, Mo or W, the gap in r²SCAN is typically 0 to 15% below the measured edge of absorption, by our tests."], "caution": "Some of these results are doubtful; see the notes after them.", "values": {"host_band_gap_eV": 4.87, "stable_charges": null, "transition_levels": [{"charges": "+1/-1", "above_valence_band_eV": null, "below_conduction_band_eV": null}]}, "structure": {"cell": {"a": 4.858, "b": 5.798, "c": 5.153, "beta": 91.02}, "sites": [["In", "2e", 0, 0.1811, 0.25], ["Nb", "2f", 0.5, 0.6782, 0.25], ["O", "4g", 0.2403, 0.1188, 0.5985], ["O", "4g", 0.2851, 0.3974, 0.0615]], "relaxed_in": "r²SCAN", "starting_structure": "a measured one from the Crystallography Open Database"}, "ground_state": {"method": "r²SCAN", "program": "our DFT code", "energy_above_hull_meV_per_atom": 0, "magnetic_order": "none"}, "notes_on_the_results": {"notes": ["VASP then relaxed the perfect cell and three of the defect's structures in HSE06, on the same lattice. The perfect cell's atoms moved by up to 0.02 Å, which gained 0.12 eV, and the defect's structures were given the same moves beforehand. The valence-band top is the perfect cell's highest level, moved by r²SCAN's step from its k-point to the true top. The gap of 4.87 eV is HSE06's by our DFT code on r²SCAN's structure, plus the 0.07 eV by which relaxing widened it at the cell's k-point.", "The study in r²SCAN has these doubts. At a charge of −1, but for the move of the conduction-band bottom to HSE06's, electrons are bound hardly more deeply than in the perfect crystal, if at all, and may lie on the host. So that charge isn't counted. Whether a charge more negative than 0 is stable isn't known, since that turns on an energy that this method can't give. The hybrid started only from its structures, so a level beside a charge of −1 isn't settled here either.", "With r²SCAN, VASP also relaxed the states that are stable or nearly so in a larger supercell, of 240 atoms whose images lie 15.5 Å apart, and corrected them likewise. That changed their energies by 0.00 eV at +1 and −0.01 eV at −1. HSE06 wasn't run in that cell, and its energies at those charges are given the same changes.", "As the Fermi level rises through the gap, the defect's charge seems to go from +1 to −1. (+1/−1) isn't settled: at a charge of 0, the search for a trapped electron found only one that has at most a quarter of its orbital on any one atom, and whose depth this method can't give. Such a carrier can still be a small polaron that one atom shares with its neighbours. By r²SCAN or r²SCAN+rVV10, with the self-interaction taken out, most that we examined had over two thirds of their orbital on seven atoms. Whatever that state's energy, the charges +1 and −1 cross 4.16 eV above the valence-band top and 0.72 eV below the conduction-band bottom, so the donor level is at least that deep. The charge of −1 may not be stable at all, since the state at a charge of 0 may lie lower.", "Counting from the valence-band top, the study from r²SCAN's energies, in HSE06's gap of 4.80 eV on r²SCAN's structure, has (+1/−1) unsettled at 4.18 eV. Not all of that study's levels are settled.", "At a charge of +1, it has 6 O at 2.04 to 2.15 Å, where In had 6 O at 2.12 to 2.25 Å. At a charge of −1, it has 6 O at 2.25 to 2.40 Å, where In had 6 O at 2.12 to 2.25 Å.", "The defect's own relaxation in HSE06 gained 0.00 eV at +1 and 0.06 eV at −1.", "These further numbers aren't settled. A state at a charge of 0 isn't counted, since a carrier is held only weakly or loosely, and a distortion that wasn't calculated might trap it. If it is counted, then by HSE06's own states, at +1, 0 and −1, the metastable (+1/0) lies 0.48 eV below the conduction-band bottom, and the uncounted state at a charge of 0 misses being stable by 0.24 eV."]}, "run_times": {"this_property": ["Our DFT code, r²SCAN single point (12 atoms, 72 k-points): 4 s on 4 vCPUs (AMD EPYC 9R45).", "Our DFT code, HSE06 single point with band energies (12 atoms, 36 k-points, bands at 12 k-points): 70 s on 16 vCPUs (AMD EPYC).", "Our DFT code, r²SCAN single point with band energies (12 atoms, 128 k-points, bands at 4 k-points): 10 s on 4 vCPUs (AMD EPYC).", "Our DFT code, r²SCAN DFPT Γ-point phonons, permittivity and Born charges with their ground state (12 atoms, 72 k-points, further k-points of its own for the field's response): 79 s on 4 vCPUs (Intel Xeon Platinum 8375C).", "pydefect, finite-size charge corrections, 26 runs: 2 to 5 s each on 4 vCPUs, summing to 72 s.", "Its runs, timed or not, include those on the perfect crystal, and the semilocal search for the defect's structures."]}}